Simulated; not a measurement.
{"formula": "CaRh2Sn2", "space_group": "P4/nmm", "property": "Mössbauer parameters", "of": {"nucleus": "119Sn"}, "method": {"name": "r²SCAN", "program": "dft", "known_error": "In our tests its isomer shifts missed 27 measured ones by 0.12 mm/s on average, and its splittings were typically a quarter off, and too large for tin(II)."}, "notes": ["The parameters are for atoms at rest. Velocities are for the γ ray of 23.87 keV. The splitting has the sign of eQVzz, for the excited level's tabulated quadrupole moment Q of −132 mb (Stone, IAEA, INDC(NDS)-0833, 2021). A site's number counts its element's sites in the structure's order.", "The isomer shift is against CaSnO₃ or SnO₂, from the density at the nucleus by a straight line that is fitted to the measured shifts of 27 sites. How well it ranks similar crystals hasn't been tested.", "Spin–orbit coupling is left out, which can move the gradients at and beside Sn. In our tests it moved some heavy elements' by next to nothing, and Bi's in Bi₂Se₃ by over half."], "structure": {"origin_choice": 2, "cell": {"a": 4.451, "c": 10.752}, "sites": [["Ca", "2c", 0.25, 0.25, 0.2426], ["Rh", "2a", 0.75, 0.25, 0], ["Rh", "2c", 0.25, 0.25, 0.6324], ["Sn", "2b", 0.75, 0.25, 0.5], ["Sn", "2c", 0.25, 0.25, 0.8729]], "relaxed_in": "r²SCAN", "starting_structure": "a calculated one from the Alexandria database"}, "values": {"sites": {"Sn1": {"isomer_shift_mm_per_s": 1.67, "quadrupole_splitting_mm_per_s": 0.67, "Vzz_1e21_V_per_m2": -8.04, "asymmetry": 0, "Vzz_axis": "along c"}, "Sn2": {"isomer_shift_mm_per_s": 1.68, "quadrupole_splitting_mm_per_s": 0.61, "Vzz_1e21_V_per_m2": -7.4, "asymmetry": 0, "Vzz_axis": "along c (towards a neighbouring Rh)"}}, "mean_isomer_shift_mm_per_s": 1.68}, "ground_state": {"method": "r²SCAN", "program": "dft", "energy_above_hull_meV_per_atom": 0, "magnetic_order": "none"}, "notes_on_the_results": {"notes": ["By Löwdin's projections, Sn1's valence shell holds 1.35 s and 2.72 p electrons, of which the p orbital along the axis of Vzz holds 1.03 electrons, and the two across it 0.84 each on average; Sn2's valence shell holds 1.37 s and 2.84 p electrons, of which the p orbital along the axis of Vzz holds 0.97 electrons, and the two across it 0.93 each on average. These counts move charge from anions to cations, so they compare only between sites with like neighbours, and to about 0.03 electron. In our tests an imbalance of under 0.2 electron followed the gradient poorly. In a few test crystals an s electron was worth about +3.6 mm/s of shift, and a p electron −0.4."]}, "run_times": {"this_property": ["r²SCAN single point with electric field gradients (10 atoms, 1,960 k-points): 16 s on 16 vCPUs (AMD EPYC).", "r²SCAN single point with electric field gradients (10 atoms, 864 k-points): 26 s on 4 vCPUs (AMD EPYC).", "r²SCAN single point (10 atoms, 384 k-points): 28 s on 4 vCPUs (AMD EPYC).", "Together these used 7.9 vCPU-minutes."]}}